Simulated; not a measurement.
{"formula": "AgZnPS4", "space_group": "Pna2_1", "property": "lattice thermal conductivity", "of": {"temperature_K": 300}, "method": {"name": "the phonons' Boltzmann equation with three-phonon, four-phonon and isotope scattering, and wave-like tunnelling between branches, on forces from r²SCAN", "program": "The DFT code, phono3py 4.13 and FourPhonon 1.3, with our own scripts for the force constants", "known_error": "Our test against measurement left out runs that failed such a check."}, "notes": ["Wavevectors q are in the reciprocal axes of the conventional cell.", "The remaining notes are on the crystal's structure and ground state.", "r²SCAN puts Cu's and Ag's filled d levels too high, so such a compound's gap is typically 0.6 to 1.1 eV too narrow, and can close."], "caution": "Some of these results are doubtful; see the notes after them.", "values": {"conductivity_W_per_m_K": null}, "structure": {"cell": {"a": 12.589, "b": 7.609, "c": 6.117}, "sites": [["Ag", "4a", 0.0731, 0.2195, 0], ["Zn", "4a", 0.1589, 0.4846, 0.4966], ["P", "4a", 0.0952, 0.7314, 0.9945], ["S", "4a", 0.0624, 0.2326, 0.4133], ["S", "4a", 0.113, 0.7482, 0.3295], ["S", "4a", 0.168, 0.9465, 0.8549], ["S", "4a", 0.1696, 0.5099, 0.881]], "relaxed_in": "r²SCAN", "starting_structure": "a measured one from the Crystallography Open Database"}, "ground_state": {"method": "r²SCAN", "program": "dft", "energy_above_hull_meV_per_atom": 0, "magnetic_order": "none"}, "notes_on_the_results": {"notes": ["The conductivity isn't settled, since the mesh of phonons is too coarse for it.", "The solution itself came to 1.37 W/(m K), as a mean over directions. That and the figures below may be far off, and count as no values. The force constants were fitted to the forces in 70 randomly displaced supercells, with Born charges found by perturbation theory with r²SCAN.", "By direction, the solution came to 1.11 W/(m K) along a, 1.45 along b and 1.57 along c.", "The heat capacity is 1.73 MJ/(m³ K). In displacements as large as classical thermal motion's, the cubic forces are 18% of the harmonic ones. The strongest bonds set that figure, which says little of a loosely held atom. Over all the modes, most of which carry little heat, the phonons' widths are on average 3.5% of their frequencies. Four-phonon collisions make 19% of the scattering of those that carry the heat.", "Half of the heat is carried by phonons below 25 cm⁻¹, and nine tenths below 53, in a spectrum that reaches 569 and whose widest gap runs from 409 to 497. Half is carried by free paths of over 68 nm, in modes that hold 0.22% of the heat capacity. Half is carried by phonons that are faster than 1.9 km/s, and half by those that live longer than 33 ps. These medians follow whichever modes still carry the heat, so more scattering can raise them.", "By frequency, 30% of the heat is carried below 20 cm⁻¹, and from there, in steps of 10 cm⁻¹, the shares are 38, 15, 5, 2, 1, 2 and 2%, with 5% above 90. By branch, counted from the lowest at each wavevector, the first 6 carry 41, 30, 12, 2, 1 and 1%, and the other 78 together 13%.", "These are the 8 modes with the largest shares of the heat on this mesh of 189 wavevectors, each with its number of equivalent wavevectors, its frequency, speed and lifetime, and their joint share: branch 1 at q = (0, 1/7, 0), ×2, 15 cm⁻¹, 2.3 km/s, 130 ps, 6.5%; branch 1 at q = (0, 0, 1/9), ×2, 13 cm⁻¹, 2.0 km/s, 170 ps, 6.3%; branch 2 at q = (1/3, 1/7, 0), ×4, 24 cm⁻¹, 1.9 km/s, 69 ps, 5.7%; branch 3 at q = (0, 0, 1/9), ×2, 28 cm⁻¹, 4.2 km/s, 35 ps, 5.4%; branch 1 at q = (1/3, 0, 0), ×2, 19 cm⁻¹, 2.0 km/s, 84 ps, 5.1%; branch 1 at q = (0, 1/7, 1/9), ×4, 19 cm⁻¹, 2.1 km/s, 63 ps, 4.7%; branch 2 at q = (0, 1/7, 0), ×2, 15 cm⁻¹, 2.4 km/s, 81 ps, 4.2%; branch 1 at q = (1/3, 1/7, 1/9), ×8, 26 cm⁻¹, 1.8 km/s, 30 ps, 3.5%. The modes nearest Γ also stand for the longer waves that the mesh misses, so their shares, and those of the lowest frequencies, depend on the mesh. The four-phonon rates are sampled at random, so the lifetime and share of a mode that is scattered mostly that way can be far off.", "It would be 26% higher without four-phonon scattering, 1% higher with one isotope of each element, and the same by relaxation times, which treat every collision as resisting the flow. Tunnelling between modes gives 9% of it, or 0.12 W/(m K), which is left out of the shares of the heat above. Our own correction for the longest sound waves, which phono3py's mesh samples poorly, gives 21% of the conductivity. In grains of 100 nm, whose walls scatter every phonon, it is 0.80 W/(m K), or 58% as much. Of the heat in those grains, tunnelling aside, half is carried below 30 cm⁻¹ and nine tenths below 86, and the lowest three branches carry 70%. With the bulk crystal's tunnelling, the conductivity within such a grain is 0.66 W/(m K) along a, 0.81 along b and 0.93 along c. Tunnelling isn't calculated again for the mean values without four-phonon scattering, with one isotope of each element and in grains, but is held at 0.12 W/(m K).", "By the fitted force constants, the lowest optical mode at Γ is 38 cm⁻¹, moving the atoms mostly along b, with 80% of its kinetic energy on Ag and 16% on S; and the lowest mode of the waves that double the cell, at q = (1/2, 0, 0), is 27 cm⁻¹, with 44% of its kinetic energy on Ag, 32% on S and 17% on Zn. Under 40 cm⁻¹ the fit can be off by tens of cm⁻¹, and can hide a weak instability.", "A separate calculation of its harmonic spectrum, by frozen waves, found no imaginary mode at its own wavevectors."]}, "run_times": {"this_property": ["Drawing of randomly displaced supercells: 3 s on 4 vCPUs (AMD EPYC).", "r²SCAN single point, 74 runs: from 19 s (84 atoms, 6 k-points) to 63 s (140 atoms, 4 k-points) on 16 vCPUs (AMD EPYC), summing to 41 min.", "r²SCAN DFPT permittivity and Born charges with their ground state (28 atoms, 36 k-points, further k-points of its own for the field's response): 1.7 min on 16 vCPUs (AMD EPYC).", "phono3py and FourPhonon, phonon Boltzmann transport with three-phonon scattering and randomly sampled four-phonon processes, after a fit of force constants to given forces (28 atoms, 189 three-phonon q-points): 7.2 min on 16 vCPUs (Intel Xeon).", "Together these used 13 vCPU-hours."]}}